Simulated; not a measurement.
{"formula": "TlCaZrF7", "space_group": "Cmcm", "property": "Bader charges", "method": {"name": "r²SCAN, with Bader's analysis of the density", "program": "our DFT code", "known_error": "In our tests on over 100 crystals, our DFT code's and VASP's mean charges of an element differed by 0.01 e in the median, and by about 0.3 e at most, in perchlorates, where our DFT code's match a calculation with all the electrons."}, "notes": ["A Bader charge is not an oxidation state: in a salt it's usually smaller, and in an alloy it also counts how the atoms share the space.", "Our own script averages the atoms' charges, and gives any maximum of the density on a bond between two like atoms of a non-metal or metalloid to those atoms.", "The values leave out spin–orbit coupling.", "The remaining notes are on the crystal's structure and ground state.", "The gap of a halide in r²SCAN is typically 25 to 35% too narrow, by our tests.", "With spin–orbit coupling a gap in r²SCAN is usually too narrow, so it needn't be nearer the real one than the gap without."], "values": {"mean_charges_e": {"Tl": 0.92, "Ca": 1.7, "Zr": 2.89, "F": -0.79}, "mean_basin_volumes_Å3": {"Tl": 31.4, "Ca": 11.3, "Zr": 9.5, "F": 15.6}}, "structure": {"cell": {"a": 6.894, "b": 11.119, "c": 8.531}, "sites": [["Tl", "4a", 0, 0, 0], ["Ca", "4c", 0, 0.3096, 0.25], ["Zr", "4c", 0, 0.6951, 0.25], ["F", "4c", 0, 0.5119, 0.25], ["F", "8f", 0, 0.295, 0.5133], ["F", "8g", 0.1758, 0.8504, 0.25], ["F", "8g", 0.2066, 0.1432, 0.25]], "relaxed_in": "r²SCAN", "starting_structure": "a calculated one from the Materials Project"}, "ground_state": {"method": "r²SCAN", "program": "our DFT code", "energy_above_hull_meV_per_atom": 2, "magnetic_order": "none"}, "run_times": {"this_property": ["Our DFT code, r²SCAN single point with Bader charges (20 atoms, 144 k-points): 21 s on 4 vCPUs (Intel Xeon)."]}}